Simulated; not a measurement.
{"formula": "SrSiTeO6", "space_group": "P312", "property": "dielectric response", "method": {"name": "r²SCAN perturbation theory, at 0 K", "program": "dft", "known_error": "In our tests against measurements, in r²SCAN, electronic permittivities of main-group and closed-shell compounds were typically 4% too high (65 crystals), and static ones under 20 were 4% off (85, mostly measured at room temperature)."}, "notes": ["The indices and the reflectance, at normal incidence, hold well below the gap and above the vibrations, and the polarisability is by Clausius and Mossotti's relation. A single permittivity is a mean over directions, and the single index and the reflectance follow from the mean electronic permittivity. The principal indices are listed lowest first, and the birefringence is their spread.", "Tensors have x along a and y in the plane of a and b, and a Born tensor is that of the atom at its site's listed position, with a row for each direction of the field.", "The listed frequencies are harmonic, at Γ and transverse, with each degenerate set given once. Stability away from Γ wasn't calculated.", "The static permittivity is for a cell that keeps its shape, so it leaves out any part from a piezoelectric strain.", "The values leave out spin–orbit coupling.", "The remaining notes are on the crystal's structure and ground state.", "The gap in r²SCAN is typically 20 to 30% too narrow, by our tests."], "structure": {"cell": {"a": 4.952, "c": 5.44}, "sites": [["Sr", "1a", 0, 0, 0], ["Si", "1d", "1/3", "2/3", 0.5], ["Te", "1f", "2/3", "1/3", 0.5], ["O", "6l", 0.0187, 0.3912, 0.6915]], "relaxed_in": "r²SCAN", "starting_structure": "a calculated one, made by putting other elements into a structure from the Materials Project or the Crystallography Open Database and relaxing it with the learned potential PET-OMat"}, "values": {"static_permittivity": 8.74, "electronic_permittivity": 3.14, "ionic_permittivity": 5.6, "refractive_index": 1.77, "principal_refractive_indices": [1.677, 1.816, 1.816], "birefringence": 0.139, "reflectance_below_the_gap": 0.077, "electronic_polarisability_Å3_per_formula_unit": 11.5, "static_permittivity_tensor": [[9.7, 0, 0], [0, 9.7, 0], [0, 0, 6.81]], "electronic_permittivity_tensor": [[3.3, 0, 0], [0, 3.3, 0], [0, 0, 2.81]], "born_charges_e": [{"site": "Sr", "mean": 2.65, "tensor": [[2.37, 0, 0], [0, 2.37, 0], [0, 0, 3.22]]}, {"site": "Si", "mean": 3.6, "tensor": [[4.27, 0, 0], [0, 4.27, 0], [0, 0, 2.25]]}, {"site": "Te", "mean": 4.54, "tensor": [[5.07, 0, 0], [0, 5.07, 0], [0, 0, 3.49]]}, {"site": "O", "mean": -1.8, "tensor": [[-2.11, -0.38, -0.1], [-0.27, -1.79, 0.32], [-0.24, 0.32, -1.49]]}], "infrared_active_frequencies_cm-1": [128, 164, 232, 258, 347, 350, 465, 509, 569, 634, 639, 720, 754], "permittivity_that_each_adds": [1.5, 0.96, 0.01, 0.1, 0.06, 0.93, 0.29, 0.02, 1.33, 0.08, 0.06, 0.24, 0.02], "other_optical_frequencies_cm-1": [357, 696, 745], "highest_polar_longitudinal_frequency_cm-1": 822}, "ground_state": {"method": "r²SCAN", "program": "dft", "energy_above_hull_meV_per_atom": 9, "magnetic_order": "none"}, "notes_on_the_results": {"notes": ["Of the 5.60 that the ions add to the mean permittivity, 1.50 comes from the vibration at 128 cm⁻¹ (kinetic energy 73% Sr, 13% Te and 11% O), 1.33 from that at 569 cm⁻¹ (62% O and 37% Si) and 0.96 from that at 164 cm⁻¹ (65% Sr and 27% O). The polar vibrations' mean frequency, weighted by what each adds and taken over inverse squares, is 198 cm⁻¹.", "The lowest optical vibration's kinetic energy is 73% Sr, 13% Te and 11% O, and the highest one's 96% O."]}, "run_times": {"this_property": ["r²SCAN DFPT Γ-point phonons, permittivity and Born charges with their ground state (9 atoms, 81 k-points, further k-points of its own for the field's response): 55 s on 4 vCPUs (Intel Xeon Platinum 8488C)."]}}